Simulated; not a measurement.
{"film": "amorphous In–Zn oxide (In:Zn = 1:5)", "defect": "one added H", "method": "Plane-wave PAW DFT in VASP 6.6.1, with the potentials In_d, Ga_d_GW, Zn, O and H, at 450 eV, in a periodic amorphous cell of about 72 metal atoms, made self-consistent at the one k-point (¼, ¼, ¼). Each run begins with a rough one in PBEsol, which in a charged cell gives a BRMIX warning, as it starts from neutral atoms. Every run is a single point at a structure that r²SCAN relaxed in our DFT code, in a cell that a learned potential had quenched. A defect's structure is a minimum from a search about one site. It needn't be the lowest there, nor its charge the stable one. The cell has one defect for about 100 O, and a uniform background cancels any charge. Its O are matched to the perfect film's by the least movement, which also names any vacant site, and a distance from the defect is from the nearest of that site and its H. r²SCAN and LAK are meta-GGAs, and HSE06 is a screened hybrid. A hyperfine coupling, as ESR or ENDOR sees it, is between the cell's one unpaired electron and a nucleus, with the atoms at rest, scalar relativity and no spin–orbit coupling. It has an isotropic (Fermi contact) part and a dipolar one, and its principal values include both. The core's polarisation is included for O, and left out for the metals. The nuclear g-factors are 5.586 for ¹H, −0.758 for ¹⁷O, 1.231 for ¹¹⁵In, 1.344 for ⁶⁹Ga and 0.350 for ⁶⁷Zn, from PySCF's table. An atom's spin is that within its own sphere, so the atoms' spins add up to less than one, and H's small sphere holds only about 37% of a neutral H atom's. The spread is the share of the atoms over which the spin lies, by the participation ratio of their spins' sizes. The pattern's standard deviation is that in field of all the ESR lines together, resolved splittings included, from the couplings of all the cell's In, Ga and H, taken as those isotopes, over all directions, at a g of 2 and in a much greater field. It isn't one line's width, and where one nucleus gives most of it, ESR may see separate lines. In, Ga and Zn count as bonded to O within 2.65, 2.35 and 2.5 Å, and to H within 2.45, 2.2 and 2.25, and H to O within 1.3.", "film's_making": "The film is modelled by 6 cubic, periodic and stoichiometric cells of 150 atoms, with no surface and no hydrogen of their own. A learned potential cooled each from a melt, at 30 K/ps from 1,900 to 700 K, at no pressure. Most compositions were cooled more slowly, but those like this one then tend to crystallise. 2 more of this film's cells were dropped for beginning to crystallise. r²SCAN relaxed the cells to zero pressure, though a cube keeps a shear stress of about 1 GPa, and aged them: it put a vacancy (neutral, and +2) or a proton at each O, or a hydride beside each metal atom, relaxed, undid that and relaxed again, and kept any form that was over 0.04 eV lower with no O–O or metal–metal bond. A wider search can still find lower ones. A sputtered or ALD film isn't made so, and its structure may differ.", "known_errors": "Such a form is almost never the stable one, and many sites have none. Of about 2,100, 99% lay over the mean of the two neighbouring charges in HSE06, and a neutral H atom by 1.7 to 3.2 eV. In eight small radicals in r²SCAN, each element's largest principal values were on average within 3% of those of PySCF with all electrons. In another, whose spin lies in a p orbital of O, r²SCAN's isotropic part there was 50% too large, and HSE06's 4%. At a Zn with spin in its d shell, the core's term that is left out can exceed the isotropic coupling. In six defects' cells in r²SCAN, four k-points moved the largest isotropic coupling by at most 3%, though in three the gap closed, so a larger cell, which wasn't tried, might not hold the electron so. LAK's and HSE06's values are at r²SCAN's structure, and would differ at their own. No second code has repeated a film.", "lab_check": "Against the largest principal values at ten nuclei, of interstitial Zn in ZnSe, H in CaF₂, muonium in MgO and the radicals ZnH, GaO and InO, HSE06's median miss was 5%, with eight within 30%, which passes our bars of 15% and three quarters. r²SCAN's was 5%, and LAK's 6%. But the only Ga and In among them, in GaO and InO, were 46 and 68% too small in HSE06, 30 and 44% in r²SCAN, and 10 and 12% in LAK. We found no measured coupling of a vacancy, or in a film.", "series": "Hyperfine couplings: added H atoms in amorphous In–Zn oxide (In:Zn = 1:5)", "cell": {"name": "cell 3, site 78", "atoms_with_no_defect": "In12 Zn60 O78", "side_Å": 12.24, "film's_density_g/cm³": 5.92}, "charge": "0", "hydrogen_is": "H on metal", "electrons": "one fewer than O²⁻, OH⁻, H⁻ and H₂ need, as with a neutral H atom or a hole on O", "spin's_spread": {"r²SCAN": 0.075, "LAK": 0.075, "HSE06": 0.055}, "atom_with_the_most_spin_in_its_sphere": {"r²SCAN": "O 87", "LAK": "O 87", "HSE06": "H 150"}, "nuclei,_which_are_any_H_and_the_atoms_with_the_most_spin_or_contact_density": [{"nucleus": "¹H of atom 150", "neighbours_(and_how_many_O_each_metal_has)": "Zn at 1.69 Å (4 O), Zn at 1.73 Å (3 O); nearest O at 2.31 and 2.50 Å", "spin_in_s,_p_and_d": {"r²SCAN": "0.139 0.000 0.000", "LAK": "0.135 0.000 0.000", "HSE06": "0.181 0.000 0.000"}, "isotropic_coupling_MHz": {"HSE06": 693}, "principal_values_MHz": {"HSE06": [692, 693, 695]}}, {"nucleus": "¹⁷O of atom 87", "neighbours_(and_how_many_O_each_metal_has)": "Zn at 1.95 Å (4 O), Zn at 1.98 Å (4 O), Zn at 2.02 Å (4 O), Zn at 2.03 Å (4 O)", "from_the_defect_Å": 2.31, "in_the_perfect_film": "Zn at 1.93 Å (4 O), Zn at 1.99 Å (4 O), Zn at 1.99 Å (4 O), Zn at 2.05 Å (4 O)", "moved_from_there_Å": 0.14, "spin_in_s,_p_and_d": {"r²SCAN": "0.006 0.142 0.000", "LAK": "0.006 0.149 0.000", "HSE06": "0.007 0.163 0.000"}, "isotropic_coupling_MHz": {"HSE06": -44}, "principal_values_MHz": {"HSE06": [-13, -13, -106]}}, {"nucleus": "⁶⁷Zn of atom 18", "neighbours": "O at 1.95, 2.02, 2.02 and 2.11 Å; H at 1.69 Å; nearest metal Zn at 2.95 Å", "from_the_defect_Å": 1.69, "in_the_perfect_film": "O at 1.98, 1.99, 1.99 and 2.04 Å; nearest metal Zn at 2.91 Å", "moved_from_there_Å": 0.15, "spin_in_s,_p_and_d": {"r²SCAN": "-0.009 -0.005 0.099", "LAK": "-0.009 -0.007 0.105", "HSE06": "-0.010 -0.004 0.092"}, "isotropic_coupling_MHz": {"HSE06": -47.5}, "principal_values_MHz": {"HSE06": [-28.7, -47.1, -66.8]}}, {"nucleus": "¹⁷O of atom 142", "neighbours_(and_how_many_O_each_metal_has)": "Zn at 1.95 Å (4 O), Zn at 1.96 Å (4 O), Zn at 1.96 Å (3 O), Zn at 2.08 Å (4 O)", "from_the_defect_Å": 2.51, "in_the_perfect_film": "Zn at 1.92 Å (3 O), Zn at 1.93 Å (4 O), Zn at 1.99 Å (4 O), Zn at 2.16 Å (5 O)", "moved_from_there_Å": 0.12, "spin_in_s,_p_and_d": {"r²SCAN": "0.002 0.063 0.000", "LAK": "0.002 0.063 0.000", "HSE06": "0.003 0.071 0.000"}, "isotropic_coupling_MHz": {"HSE06": -19.1}, "principal_values_MHz": {"HSE06": [-5.2, -5.5, -46.6]}}, {"nucleus": "⁶⁷Zn of atom 35", "neighbours": "O at 1.91, 1.95 and 1.96 Å; H at 1.73 Å; nearest metal Zn at 2.97 Å", "from_the_defect_Å": 1.73, "in_the_perfect_film": "O at 1.89, 1.91 and 1.92 Å; nearest metal Zn at 2.84 Å", "moved_from_there_Å": 0.25, "spin_in_s,_p_and_d": {"r²SCAN": "-0.006 0.013 0.048", "LAK": "-0.006 0.011 0.049", "HSE06": "-0.007 0.017 0.046"}, "isotropic_coupling_MHz": {"HSE06": -36.2}, "principal_values_MHz": {"HSE06": [-20.7, -38.3, -49.6]}}, {"nucleus": "⁶⁷Zn of atom 44", "neighbours": "O at 1.95, 2.01, 2.03 and 2.15 Å; nearest metal Zn at 2.79 Å", "from_the_defect_Å": 3.93, "in_the_perfect_film": "O at 1.96, 2.02, 2.05 and 2.20 Å; nearest metal Zn at 2.78 Å", "moved_from_there_Å": 0.1, "spin_in_s,_p_and_d": {"r²SCAN": "-0.002 0.001 0.007", "LAK": "-0.002 0.000 0.007", "HSE06": "-0.002 0.001 0.005"}, "isotropic_coupling_MHz": {"HSE06": -7.9}, "principal_values_MHz": {"HSE06": [-6.3, -8.2, -9.2]}}, {"nucleus": "⁶⁷Zn of atom 27", "neighbours": "O at 1.95, 2.00, 2.02 and 2.02 Å; nearest metal Zn at 2.74 Å", "from_the_defect_Å": 2.42, "in_the_perfect_film": "O at 1.93, 2.00, 2.01 and 2.03 Å; nearest metal Zn at 2.74 Å", "moved_from_there_Å": 0.01, "spin_in_s,_p_and_d": {"r²SCAN": "-0.002 -0.002 0.001", "LAK": "-0.002 -0.002 0.001", "HSE06": "-0.002 -0.002 0.001"}, "isotropic_coupling_MHz": {"HSE06": -9.7}, "principal_values_MHz": {"HSE06": [-9.1, -9.9, -10.0]}}], "ESR_pattern's_standard_deviation_mT": {"whole": {"r²SCAN": 9.8, "LAK": 9.4, "HSE06": 12.4}, "without_the_nucleus_that_adds_most": {"r²SCAN": 1.4, "LAK": 1.3, "HSE06": 1.1}}, "run_times": ["r²SCAN single point with spin, and hyperfine couplings, in VASP (151 atoms): 2,147 s on 16 vCPUs (AMD EPYC).", "LAK single point with spin, and hyperfine couplings, in VASP (151 atoms): 2,608 s on 16 vCPUs (AMD EPYC).", "HSE06 single point with spin, and hyperfine couplings, in VASP (151 atoms): 3,124 s on 32 vCPUs (AMD EPYC)."]}